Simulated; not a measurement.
{"formula": "NaTl2F3", "space_group": "Immm", "property": "spin–orbit splittings at the band edges", "method": {"name": "r²SCAN with spin–orbit coupling", "program": "dft", "known_error": "In our tests on 11 semiconductors with no atom heavier than tellurium, r²SCAN's split-off energies were typically 5% under the measured ones (in Carrier and Wei, arXiv:cond-mat/0403409), while its gaps are usually too narrow, and its spin splittings have had only one test against measurement (Sakano et al., arXiv:1205.3005)."}, "notes": ["The bands, and so the gap, were made self-consistent with spin–orbit coupling, with no atom moved.", "The crystal has an inversion, which with time reversal keeps every level twofold, so no band's spins are split.", "Coordinates of k are in the reciprocal axes of the conventional cell.", "The remaining notes are on the crystal's structure and ground state.", "Without spin–orbit coupling, the gap in r²SCAN+rVV10 of a halide of Tl or Pb is typically about 10% too narrow.", "With spin–orbit coupling a gap in r²SCAN+rVV10 is usually too narrow, so it needn't be nearer the real one than the gap without."], "structure": {"cell": {"a": 3.451, "b": 5.008, "c": 12.252}, "sites": [["Na", "2a", 0, 0, 0], ["Tl", "4i", 0, 0, 0.3356], ["F", "2d", 0.5, 0, 0.5], ["F", "4j", 0.5, 0, 0.119]], "relaxed_in": "r²SCAN+rVV10", "starting_structure": "a calculated one from the Alexandria database"}, "values": {"r²SCAN_gap_without_the_coupling_eV": 2.12, "r²SCAN_gap_with_the_coupling_eV": 1.93, "valence_top_at": "zone-boundary point k = (0.5, 0.5, 0.5)", "conduction_bottom_at": "zone-boundary point k = (0.5, 0.5, 0)", "valence_spin_splitting_meV": 0, "valence_spin_splitting_coefficient_α_eV_Å": 0, "conduction_spin_splitting_meV": 0, "conduction_spin_splitting_coefficient_α_eV_Å": 0}, "ground_state": {"method": "r²SCAN+rVV10", "program": "dft", "energy_above_hull_meV_per_atom": 62, "magnetic_order": "none"}, "notes_on_the_results": {"notes": ["Without the coupling, neither edge is a threefold level that lies clear of the other bands, so no split-off energy is given."]}, "run_times": {"this_property": ["r²SCAN single point, 2 runs (6 atoms): 8 s (96 k-points) and 13 s (432 k-points) on 4 vCPUs (Intel Xeon).", "r²SCAN single point with band energies, 3 runs (6 atoms, 96 k-points): from 8 s (bands at 8 k-points) to 15 s (bands at 109 k-points) on 4 vCPUs (Intel Xeon), summing to 33 s.", "r²SCAN+SOC single point with band energies (6 atoms, 96 k-points, with a search for the band edges over many further k-points): 5 s on 16 vCPUs (Intel Xeon).", "Together these used 4.9 vCPU-minutes."]}}